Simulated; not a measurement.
{"formula": "ScZrAuIn", "space_group": "P4mm", "property": "plasma frequency and Fermi velocity", "method": {"name": "r²SCAN", "program": "The DFT code and BoltzTraP2 26.3.1", "known_error": "In our tests on 28 metals, its plasma frequencies missed the measured ones by 13% in the median and were mostly too high, most of all in the magnets Fe and FeSn, at 1.7 and 2.6 times the measured."}, "notes": ["BoltzTraP2 interpolated the bands from 234 irreducible k-points. The sums over the Fermi surface are at 300 K, without spin–orbit coupling. The plasma frequency is Drude's, unscreened. All electrons are taken to have one mean free path λ, which isn't calculated. Correlations that make electrons heavier are left out."], "structure": {"cell": {"a": 3.186, "c": 8.181}, "sites": [["Sc", "1a", 0, 0, 0], ["Zr", "1a", 0, 0, 0.4648], ["Au", "1b", 0.5, 0.5, 0.2238], ["In", "1b", 0.5, 0.5, 0.7306]], "relaxed_in": "r²SCAN", "starting_structure": "a calculated one from the Alexandria database"}, "values": {"plasma_frequency_eV": 4.1, "rms_fermi_velocity_1e5_m_per_s": 4.16, "resistivity_times_mean_free_path_1e-16_ohm_m2": 13.7, "lowest_plasma_frequency_eV": 3.95, "highest_plasma_frequency_eV": 4.38, "resistivity_times_mean_free_path_along_best_axis_1e-16_ohm_m2": 13.6, "resistivity_times_mean_free_path_along_worst_axis_1e-16_ohm_m2": 14.1}, "ground_state": {"method": "r²SCAN", "program": "dft", "energy_above_hull_meV_per_atom": 71, "magnetic_order": "none"}, "notes_on_the_results": {"notes": ["The plasma frequency is 3.95 eV in the ab plane and 4.38 along c, with a root mean square of 4.10. On their own k-mesh, these sums have 0.77 states per eV and atom at the Fermi level.", "The resistivity times λ is 13.6 × 10⁻¹⁶ Ω m² in the ab plane and 14.1 along c, with a harmonic mean of 13.7."]}, "run_times": {"this_property": ["r²SCAN single point with band energies, 3 runs (4 atoms, 576 k-points): from 18 s (bands at 93 k-points) to 26 s (bands at 234 k-points) on 4 vCPUs (Intel Xeon), summing to 68 s.", "BoltzTraP2, band interpolation and Boltzmann transport, 2 runs (4 atoms, 5 bands): 7 s (93 irreducible k-points) and 10 s (234 irreducible k-points) on 4 vCPUs (Intel Xeon).", "Together these used 5.7 vCPU-minutes."]}}